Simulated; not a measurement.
{"material": "amorphous Sc₀.₇Mg₀.₃O₀.₈₂N₀.₃₅ on monolayer WS₂", "family": "amorphous insulators on monolayer channels", "design": {"channel": "WS2", "host": "Sc", "guest": "Mg", "share": 0.3, "nitrogen": 0.3}, "what": "one periodic stack of amorphous Sc₀.₇Mg₀.₃O₀.₈₂N₀.₃₅ and monolayer WS₂, with two interfaces", "formula": "Mg18Sc42W12H8N22O52S24", "method": "A stack is periodic, with one perfect trigonal prismatic sheet of 12 formula units between the two faces of a film of the insulator. The film was melted and quenched alone by the learned potential PET-MAD, with every mass set to 25 u, and four hydrogens on each face, which extra anions balance (two H₂O in an oxide). Restraints kept it within 21 Å, the anions apart, and each hydrogen on an anion near its face. That potential, with D3's dispersion, laid the sheet on the film and set the stack's height. Then r²SCAN+rVV10 relaxed its atoms for up to about eight steps at Γ, and r²SCAN at one other k-point lined up the sheet and the film's middle by the potentials at their atoms. The insulator's edges are medians over 6 cells of the glass alone, which PET-MAD quenched and r²SCAN relaxed. They are from PBE0 with 1/ε∞ of exact exchange, in one snapshot of PET-MAD's zero-point and 300 K vibrations. The sheet is cut from the 2H crystal, as r²SCAN+rVV10 relaxes that. Its edges are the free sheet's in HSE06, each moved as spin–orbit coupling moves r²SCAN's. The code is our DFT code, but for the crystal, the spin–orbit shifts and the glass's ε∞, which are VASP's.", "check_against_measurements": {"summary": "This method failed its check, against 20 barriers for holes by photoemission on MoS₂ and WS₂ of one or more layers. A change of insulator was 1.31 eV off (root mean square), where 0.5 was allowed and predicting no change gives 1.28. The values were 1.0 eV off, and the worst, one each of TiO₂ and ZnO, 2.5 eV. Three changes of channel on silica were 0.95 eV off, against 0.57. Six conduction edges by internal photoemission were from 0.4 eV too low to 1.4 eV too high. These figures are from before hydrogen was tethered to the anions in the melt. The channel's gap, which the barrier for electrons subtracts, is unchecked, as are the density, the permittivity and the bonds.", "properties": {}}, "caveats": ["The barriers rest on the dipoles of the film's faces, which the potential and the assumed amount of hydrogen set, and the standard errors leave that out. The potential feels no long-range field, and nothing keeps a film unpolarised. So a stack's barriers are for the film's middle, between faces whose own can differ by 2 eV. An insulator that is grown on a sheet may meet it quite differently, and its screening of the sheet's gap isn't included.", "A stack has a gap if r²SCAN gives it over 0.3 eV at its one k-point. The others are averaged in, and the mean is unsound if they are the majority.", "By our own rule, a cell is partly crystallised if its cations' strongest Bragg peak is over half a perfect crystal's. Glassy ones have 0.15 to 0.4 of it, and some lie between.", "The hybrid's gaps of these glasses can miss those of real films by about 2 eV either way. Silica's is 9.9 eV against a measured 8.9 (Afanas'ev and Stesmans, 2000).", "The quick quench leaves defects in some films, such as molecules of water, or silicon with under four anions."], "this_stack": {"electron_barrier_ev": 2.229, "hole_barrier_ev": -0.129, "r2scan_gap_at_one_k_point_ev": 1.109}, "mean_of_all_stacks": {"electron_barrier_ev": 2.375, "hole_barrier_ev": -0.275, "percent_with_a_gap": 100.0}, "partly_crystallised": false, "strongest_bragg_peak_of_the_cations": 0.383, "closest_pair_across_without_hydrogen": {"atoms": "S–O", "angstrom": 2.84}, "hydrogens_on_no_anion": 0, "oxygens_with_two_or_more_hydrogens": 0, "quench_ps": 14.1, "structure_from_learned_potential": {"lattice_angstrom": [[10.97, 0.0, 0.0], [-5.485, 9.5, 0.0], [0.0, 0.0, 24.795]], "sites_fractional": [["W", 0.1822, 0.6422, 0.0573], ["S", 0.8453, 0.3063, 0.9955], ["S", 0.8485, 0.309, 0.1221], ["W", 0.349, 0.9746, 0.0601], ["S", 0.0128, 0.641, 0.9956], ["S", 0.0163, 0.6408, 0.1197], ["W", 0.1811, 0.1412, 0.0597], ["S", 0.8476, 0.8084, 0.9965], ["S", 0.8488, 0.8075, 0.123], ["W", 0.3483, 0.4751, 0.0584], ["S", 0.0134, 0.1396, 0.9965], ["S", 0.0147, 0.1426, 0.1223], ["W", 0.5152, 0.8082, 0.0591], ["S", 0.181, 0.4737, 0.9948], ["S", 0.1784, 0.4741, 0.1188], ["W", 0.5145, 0.3079, 0.0604], ["S", 0.1829, 0.9732, 0.9973], ["S", 0.1812, 0.9745, 0.1227], ["W", 0.6817, 0.6415, 0.0596], ["S", 0.3491, 0.3082, 0.9969], ["S", 0.3467, 0.3096, 0.1226], ["W", 0.8476, 0.9744, 0.06], ["S", 0.5157, 0.642, 0.9959], ["S", 0.514, 0.641, 0.1216], ["W", 0.6807, 0.1413, 0.0599], ["S", 0.3508, 0.8104, 0.9957], ["S", 0.3472, 0.8056, 0.1219], ["W", 0.8465, 0.4732, 0.0586], ["S", 0.5143, 0.1421, 0.9973], ["S", 0.514, 0.1407, 0.1238], ["W", 0.0146, 0.8082, 0.0592], ["S", 0.6793, 0.4741, 0.9965], ["S", 0.6827, 0.4761, 0.1228], ["W", 0.0119, 0.3064, 0.0581], ["S", 0.6816, 0.9753, 0.9966], ["S", 0.6804, 0.9739, 0.1229], ["Mg", 0.2293, 0.1894, 0.4234], ["O", 0.1522, 0.0508, 0.6076], ["Sc", 0.6302, 0.3178, 0.3774], ["Sc", 0.204, 0.4363, 0.3405], ["N", 0.3582, 0.8772, 0.5938], ["Sc", 0.7095, 0.8438, 0.2934], ["O", 0.9187, 0.4505, 0.5047], ["Mg", 0.4756, 0.5491, 0.2508], ["O", 0.2789, 0.3165, 0.6593], ["Mg", 0.5628, 0.0581, 0.5783], ["Mg", 0.2811, 0.2152, 0.8334], ["O", 0.3244, 0.5699, 0.2246], ["O", 0.2624, 0.1027, 0.4919], ["O", 0.5559, 0.7832, 0.854], ["O", 0.2519, 0.0282, 0.8093], ["Sc", 0.3543, 0.2478, 0.3186], ["O", 0.462, 0.5625, 0.4615], ["N", 0.8757, 0.1205, 0.8277], ["Sc", 0.3935, 0.0302, 0.4147], ["Mg", 0.8445, 0.704, 0.2385], ["Sc", 0.6121, 0.2464, 0.683], ["N", 0.6587, 0.3014, 0.4614], ["N", 0.6754, 0.827, 0.7369], ["Sc", 0.5324, 0.5556, 0.385], ["O", 0.4828, 0.307, 0.8075], ["O", 0.4846, 0.5876, 0.6238], ["O", 0.8792, 0.2117, 0.4156], ["O", 0.1185, 0.4888, 0.6645], ["Mg", 0.2365, 0.4497, 0.6081], ["Mg", 0.2345, 0.9686, 0.8858], ["N", 0.5454, 0.8912, 0.2824], ["N", 0.6037, 0.0932, 0.3803], ["N", 0.645, 0.7679, 0.3727], ["Mg", 0.5227, 0.5842, 0.5405], ["Sc", 0.777, 0.9858, 0.683], ["O", 0.6656, 0.6848, 0.242], ["Sc", 0.0725, 0.9026, 0.4766], ["O", 0.4158, 0.7944, 0.4346], ["O", 0.1724, 0.7582, 0.8821], ["Sc", 0.3635, 0.8131, 0.5144], ["O", 0.9866, 0.6844, 0.5869], ["Sc", 0.4602, 0.1039, 0.7985], ["Sc", 0.4598, 0.3681, 0.6104], ["Mg", 0.8712, 0.3017, 0.8166], ["N", 0.8096, 0.357, 0.6329], ["O", 0.9726, 0.9975, 0.5152], ["O", 0.9129, 0.7056, 0.4682], ["O", 0.7015, 0.6108, 0.7804], ["Sc", 0.3147, 0.0195, 0.6348], ["Sc", 0.4844, 0.2301, 0.5068], ["N", 0.5835, 0.4191, 0.678], ["O", 0.1969, 0.0558, 0.2882], ["Mg", 0.6895, 0.9515, 0.8126], ["O", 0.0121, 0.9836, 0.7176], ["Sc", 0.8046, 0.1869, 0.3398], ["Sc", 0.8752, 0.741, 0.3844], ["N", 0.4119, 0.2222, 0.395], ["Sc", 0.6865, 0.1284, 0.4597], ["N", 0.3992, 0.4587, 0.3217], ["O", 0.9372, 0.181, 0.7035], ["N", 0.1592, 0.5058, 0.4146], ["O", 0.2091, 0.2646, 0.7717], ["O", 0.1479, 0.8417, 0.6694], ["Sc", 0.2113, 0.7114, 0.3941], ["Sc", 0.6966, 0.4299, 0.7969], ["O", 0.8404, 0.3883, 0.3563], ["O", 0.4822, 0.189, 0.5923], ["O", 0.1288, 0.2587, 0.471], ["O", 0.8576, 0.0517, 0.3095], ["N", 0.3241, 0.9046, 0.3495], ["O", 0.2075, 0.6227, 0.3151], ["N", 0.0251, 0.9636, 0.406], ["O", 0.0403, 0.4505, 0.7706], ["Sc", 0.7792, 0.5243, 0.6175], ["Sc", 0.9875, 0.847, 0.6296], ["O", 0.295, 0.8856, 0.2394], ["Sc", 0.9109, 0.3254, 0.5699], ["N", 0.991, 0.6534, 0.2466], ["O", 0.3459, 0.7134, 0.6829], ["Mg", 0.0123, 0.137, 0.7712], ["O", 0.757, 0.1348, 0.5471], ["Sc", 0.8644, 0.7789, 0.7477], ["Sc", 0.0631, 0.6257, 0.8143], ["Sc", 0.2491, 0.4781, 0.4813], ["O", 0.1846, 0.1179, 0.8959], ["Sc", 0.7764, 0.9574, 0.5457], ["O", 0.7026, 0.5343, 0.399], ["N", 0.8646, 0.4704, 0.8496], ["Mg", 0.4919, 0.8684, 0.7223], ["N", 0.7325, 0.2914, 0.7516], ["Mg", 0.5601, 0.6622, 0.7997], ["O", 0.8636, 0.9482, 0.6201], ["O", 0.0537, 0.257, 0.5904], ["Sc", 0.1482, 0.8496, 0.2929], ["O", 0.43, 0.0132, 0.8748], ["Sc", 0.5957, 0.6122, 0.6929], ["Sc", 0.403, 0.8275, 0.8518], ["O", 0.3322, 0.3809, 0.5494], ["Sc", 0.1582, 0.1793, 0.54], ["Sc", 0.4598, 0.025, 0.2821], ["Sc", 0.0297, 0.0388, 0.3259], ["Sc", 0.7561, 0.5054, 0.4837], ["Sc", 0.0818, 0.1569, 0.6569], ["Sc", 0.4777, 0.7753, 0.6152], ["O", 0.4872, 0.0398, 0.4972], ["Sc", 0.9939, 0.5321, 0.3072], ["O", 0.0024, 0.3432, 0.2914], ["Mg", 0.1728, 0.9401, 0.7413], ["O", 0.7453, 0.9694, 0.4642], ["O", 0.0246, 0.6895, 0.3612], ["Sc", 0.2457, 0.5451, 0.7367], ["Sc", 0.1832, 0.6951, 0.6288], ["Sc", 0.3836, 0.3128, 0.73], ["O", 0.605, 0.9794, 0.6525], ["O", 0.5248, 0.9642, 0.7877], ["O", 0.1553, 0.2328, 0.3571], ["O", 0.1946, 0.8059, 0.4714], ["N", 0.2238, 0.5971, 0.5504], ["O", 0.2748, 0.6891, 0.7933], ["Sc", 0.9445, 0.0811, 0.4419], ["N", 0.5451, 0.2519, 0.2914], ["Sc", 0.9241, 0.36, 0.702], ["Mg", 0.0608, 0.6425, 0.5182], ["Sc", 0.5218, 0.8783, 0.3636], ["Mg", 0.3435, 0.7403, 0.2558], ["O", 0.4272, 0.5302, 0.7451], ["O", 0.8176, 0.6938, 0.6714], ["O", 0.9089, 0.8264, 0.3046], ["N", 0.6359, 0.4779, 0.5527], ["Mg", 0.9491, 0.4091, 0.4274], ["N", 0.3956, 0.1145, 0.7092], ["N", 0.5672, 0.798, 0.5409], ["O", 0.02, 0.7526, 0.7733], ["Mg", 0.5839, 0.7785, 0.4562], ["H", 0.275, 0.533, 0.1912], ["H", 0.6014, 0.3152, 0.2598], ["H", 0.0293, 0.6366, 0.2117], ["H", 0.0141, 0.3059, 0.258], ["H", 0.1616, 0.1493, 0.9284], ["H", 0.1345, 0.7104, 0.916], ["H", 0.9102, 0.1136, 0.8652], ["H", 0.8501, 0.4828, 0.8895]]}, "structure_after_r2scan": {"lattice_angstrom": [[10.97, 0.0, 0.0], [-5.485, 9.5, 0.0], [0.0, 0.0, 24.795]], "sites_fractional": [["W", 0.1868, 0.5938, 0.0602], ["S", 0.85, 0.2584, 0.9981], ["S", 0.8515, 0.2605, 0.1253], ["W", 0.3528, 0.9281, 0.0613], ["S", 0.0178, 0.5928, 0.9977], ["S", 0.0203, 0.5923, 0.1228], ["W", 0.1854, 0.0939, 0.0623], ["S", 0.8513, 0.7603, 0.9986], ["S", 0.8535, 0.7593, 0.1252], ["W", 0.352, 0.4264, 0.0616], ["S", 0.0159, 0.0921, 0.0001], ["S", 0.0181, 0.0941, 0.1256], ["W", 0.5189, 0.7603, 0.0617], ["S", 0.1852, 0.4251, 0.9975], ["S", 0.1837, 0.4262, 0.1237], ["W", 0.519, 0.2601, 0.0627], ["S", 0.186, 0.9288, 0.9985], ["S", 0.1855, 0.9264, 0.125], ["W", 0.6852, 0.5928, 0.0619], ["S", 0.3535, 0.2602, 0.9993], ["S", 0.3517, 0.2604, 0.126], ["W", 0.8503, 0.9257, 0.0626], ["S", 0.5189, 0.5931, 0.9983], ["S", 0.5182, 0.5925, 0.1246], ["W", 0.6847, 0.0928, 0.0623], ["S", 0.3545, 0.7622, 0.9973], ["S", 0.3514, 0.7615, 0.1237], ["W", 0.851, 0.4255, 0.0611], ["S", 0.5202, 0.0953, 0.9987], ["S", 0.5177, 0.0923, 0.1259], ["W", 0.0194, 0.7605, 0.0612], ["S", 0.6838, 0.4258, 0.9984], ["S", 0.6866, 0.4271, 0.1256], ["W", 0.0171, 0.26, 0.0615], ["S", 0.6856, 0.927, 0.9986], ["S", 0.6838, 0.9257, 0.126], ["Mg", 0.2275, 0.2041, 0.4216], ["O", 0.1505, 0.0619, 0.6059], ["Sc", 0.629, 0.3343, 0.3752], ["Sc", 0.201, 0.4494, 0.3407], ["N", 0.3569, 0.8892, 0.5929], ["Sc", 0.7121, 0.8634, 0.2927], ["O", 0.9157, 0.4628, 0.503], ["Mg", 0.48, 0.5733, 0.2503], ["O", 0.276, 0.3253, 0.6602], ["Mg", 0.5625, 0.0712, 0.5773], ["Mg", 0.2792, 0.2184, 0.835], ["O", 0.3377, 0.5996, 0.2153], ["O", 0.2634, 0.1169, 0.4895], ["O", 0.5556, 0.7907, 0.8549], ["O", 0.2528, 0.0343, 0.8091], ["Sc", 0.3539, 0.2655, 0.3156], ["O", 0.4622, 0.5749, 0.4606], ["N", 0.8744, 0.1295, 0.8274], ["Sc", 0.3927, 0.0499, 0.4145], ["Mg", 0.8459, 0.7192, 0.2404], ["Sc", 0.6097, 0.2562, 0.6821], ["N", 0.6525, 0.315, 0.4602], ["N", 0.6734, 0.8378, 0.737], ["Sc", 0.5323, 0.5709, 0.3837], ["O", 0.4821, 0.3158, 0.8092], ["O", 0.4815, 0.5978, 0.6236], ["O", 0.8781, 0.2271, 0.4147], ["O", 0.1165, 0.4997, 0.6634], ["Mg", 0.234, 0.4609, 0.6073], ["Mg", 0.2324, 0.9677, 0.8836], ["N", 0.5474, 0.9063, 0.2825], ["N", 0.604, 0.1104, 0.3785], ["N", 0.6481, 0.7834, 0.3719], ["Mg", 0.5224, 0.5962, 0.54], ["Sc", 0.7775, 0.997, 0.6829], ["O", 0.6695, 0.7069, 0.2382], ["Sc", 0.0713, 0.9161, 0.4754], ["O", 0.4163, 0.8054, 0.4337], ["O", 0.1685, 0.7599, 0.8829], ["Sc", 0.3631, 0.8276, 0.5128], ["O", 0.9839, 0.6948, 0.5858], ["Sc", 0.462, 0.1143, 0.7977], ["Sc", 0.4579, 0.3816, 0.6106], ["Mg", 0.8681, 0.3105, 0.8158], ["N", 0.8078, 0.3686, 0.6321], ["O", 0.9708, 0.0103, 0.5136], ["O", 0.9121, 0.7194, 0.4663], ["O", 0.7002, 0.621, 0.7794], ["Sc", 0.3126, 0.0311, 0.6342], ["Sc", 0.4832, 0.2456, 0.5079], ["N", 0.5816, 0.4305, 0.6788], ["O", 0.1969, 0.0722, 0.2859], ["Mg", 0.6886, 0.9588, 0.8116], ["O", 0.0098, 0.9941, 0.7169], ["Sc", 0.8053, 0.2043, 0.3393], ["Sc", 0.8742, 0.7549, 0.3833], ["N", 0.4106, 0.2387, 0.3915], ["Sc", 0.6863, 0.145, 0.4595], ["N", 0.3974, 0.4764, 0.3191], ["O", 0.9367, 0.1927, 0.7031], ["N", 0.16, 0.5212, 0.414], ["O", 0.2085, 0.273, 0.7747], ["O", 0.1454, 0.8528, 0.6684], ["Sc", 0.2117, 0.7271, 0.3937], ["Sc", 0.6937, 0.4393, 0.7957], ["O", 0.8408, 0.4045, 0.3547], ["O", 0.4813, 0.2012, 0.5934], ["O", 0.1269, 0.2727, 0.4701], ["O", 0.8603, 0.0713, 0.3064], ["N", 0.3244, 0.92, 0.3493], ["O", 0.2081, 0.6353, 0.3124], ["N", 0.0267, 0.9799, 0.4047], ["O", 0.0376, 0.46, 0.7696], ["Sc", 0.778, 0.5362, 0.6172], ["Sc", 0.9863, 0.8581, 0.6283], ["O", 0.2998, 0.903, 0.2389], ["Sc", 0.9116, 0.3406, 0.5686], ["N", 0.9947, 0.6721, 0.2444], ["O", 0.3446, 0.7251, 0.6824], ["Mg", 0.012, 0.1484, 0.7706], ["O", 0.7569, 0.1502, 0.5459], ["Sc", 0.8642, 0.7898, 0.7469], ["Sc", 0.0614, 0.6339, 0.8129], ["Sc", 0.2494, 0.4922, 0.4809], ["O", 0.1844, 0.1148, 0.898], ["Sc", 0.7765, 0.9734, 0.5453], ["O", 0.7019, 0.5488, 0.3966], ["N", 0.8621, 0.4794, 0.8488], ["Mg", 0.4924, 0.882, 0.7206], ["N", 0.7278, 0.2979, 0.7515], ["Mg", 0.5577, 0.6696, 0.7999], ["O", 0.8654, 0.9636, 0.6193], ["O", 0.0523, 0.2689, 0.5892], ["Sc", 0.1512, 0.8674, 0.2928], ["O", 0.4287, 0.0183, 0.8762], ["Sc", 0.5941, 0.6236, 0.6931], ["Sc", 0.4031, 0.8347, 0.8503], ["O", 0.331, 0.392, 0.549], ["Sc", 0.1567, 0.1917, 0.5384], ["Sc", 0.4613, 0.0427, 0.2841], ["Sc", 0.0301, 0.0547, 0.3244], ["Sc", 0.755, 0.5191, 0.4828], ["Sc", 0.0785, 0.1669, 0.6547], ["Sc", 0.4768, 0.7875, 0.6142], ["O", 0.4868, 0.0536, 0.4968], ["Sc", 0.9952, 0.548, 0.3055], ["O", 0.0057, 0.36, 0.2894], ["Mg", 0.1729, 0.9509, 0.7405], ["O", 0.7423, 0.9843, 0.4633], ["O", 0.0262, 0.7048, 0.3589], ["Sc", 0.2442, 0.5559, 0.7352], ["Sc", 0.1811, 0.7057, 0.6277], ["Sc", 0.3806, 0.3229, 0.7309], ["O", 0.6063, 0.9903, 0.6511], ["O", 0.5222, 0.9707, 0.7876], ["O", 0.1537, 0.2477, 0.3555], ["O", 0.1945, 0.8188, 0.4699], ["N", 0.2207, 0.6086, 0.5498], ["O", 0.2728, 0.6961, 0.7934], ["Sc", 0.942, 0.0941, 0.4406], ["N", 0.5439, 0.2699, 0.2881], ["Sc", 0.9223, 0.3705, 0.7011], ["Mg", 0.0594, 0.6544, 0.5171], ["Sc", 0.5245, 0.8949, 0.364], ["Mg", 0.347, 0.7579, 0.2563], ["O", 0.4245, 0.5395, 0.7451], ["O", 0.8162, 0.7061, 0.6709], ["O", 0.9094, 0.8421, 0.3043], ["N", 0.6338, 0.4877, 0.5522], ["Mg", 0.9497, 0.4246, 0.4261], ["N", 0.3948, 0.1232, 0.71], ["N", 0.5677, 0.8106, 0.5405], ["O", 0.0196, 0.7634, 0.7731], ["Mg", 0.5851, 0.7916, 0.456], ["H", 0.2428, 0.5217, 0.2171], ["H", 0.6026, 0.3323, 0.2567], ["H", 0.0412, 0.6617, 0.2107], ["H", 0.002, 0.2965, 0.2618], ["H", 0.1295, 0.1281, 0.9248], ["H", 0.128, 0.7068, 0.9155], ["H", 0.9056, 0.1215, 0.8655], ["H", 0.8485, 0.5004, 0.8878]]}, "definitions": "The barrier for holes is the channel's valence edge less the insulator's, and that for electrons is the insulator's conduction edge less the channel's. By our own rule, the glass's valence edge passes over one filled level for every 20 anions, which in oxides usually puts it 0.2 to 0.7 eV under the highest, and with nitrogen can put it further. Its conduction edge passes over up to as many empty levels that are spread over fewer than ten atoms.", "run_times": ["r²SCAN and HSE06 on the channel in our DFT code, 2 runs (3 to 12 atoms): 22 to 28 s each on 16 vCPUs (AMD EPYC, Intel Xeon).", "melt, quench and vibrations of the glass with PET-MAD, 6 runs (115 atoms): 1,819 to 2,523 s each on 4 vCPUs (AMD EPYC).", "r²SCAN relaxation of the glass in our DFT code, 6 runs (115 atoms): 99 to 1,086 s each on 16 vCPUs (AMD EPYC, Intel Xeon).", "levels of the glass in our DFT code, once with HSE06 and twice with dielectric-dependent PBE0, 6 runs (115 atoms): 257 to 547 s each on 16 vCPUs (AMD EPYC).", "melt and quench of the film with PET-MAD, 16 runs (142 atoms): 1,561 to 2,789 s each on 4 vCPUs (AMD EPYC).", "relaxation of the sheet on the film with PET-MAD and D3, 16 runs (178 atoms): 333 to 704 s each on 4 vCPUs (AMD EPYC).", "r²SCAN+rVV10 relaxation of the stack in our DFT code, 16 runs (178 atoms): 73 to 138 s each on 16 vCPUs (AMD EPYC, Intel Xeon)."]}